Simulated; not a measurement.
{"formula": "CsAuI3", "space_group": "I4/mmm", "property": "refractive index and optical absorption", "method": {"name": "r²SCAN+rVV10 by independent particles, moved to HSE06's gap, without excitons, local fields, phonons or spin–orbit coupling", "program": "dft", "known_error": "In our tests on 54 crystals with direct gaps over 1.2 eV, it missed the refractive index measured below the gap by 3% on average, while Abbe numbers were about a quarter too high, and absorption near the edge was often only half the measured."}, "notes": ["If p, d or f levels of Au and I form a band edge, spin–orbit coupling mixes them, which can shrink the spread between polarisations.", "Coordinates of k are in the reciprocal axes of the conventional cell."], "caution": "Some of these results are doubtful; see the notes after them.", "structure": {"cell": {"a": 8.216, "c": 11.992}, "sites": [["Cs", "4d", 0, 0.5, 0.25], ["Au", "2a", 0, 0, 0], ["Au", "2b", 0, 0, 0.5], ["I", "4e", 0, 0, 0.2183], ["I", "8h", 0.2689, 0.2689, 0]], "relaxed_in": "r²SCAN+rVV10", "starting_structure": "a measured one from the Crystallography Open Database"}, "values": {"refractive_index_at_long_wavelengths": 3.32, "electronic_permittivity": 11.5, "refractive_index_at_589_nm": 1.56, "refractive_index_at_589_nm_by_polarisation": {"across c": 1.07, "along c": 2.54}, "birefringence_at_long_wavelengths": 1.479, "birefringence_at_589_nm": 1.468, "abbe_number": null, "onset_of_direct_absorption_at_1_per_μm_eV": 0.8, "onset_above_band_gap_eV": 0.03, "onset_of_direct_absorption_at_10_per_μm_eV": 0.87, "direct_absorption_at_589_nm_per_μm": 31, "efficiency_of_an_ideal_solar_cell_0.5_μm_thick_by_direct_absorption_percent": 24.4}, "ground_state": {"method": "r²SCAN+rVV10", "program": "dft", "energy_above_hull_meV_per_atom": 0, "magnetic_order": "none"}, "notes_on_the_results": {"notes": ["Every transition is moved up by 0.24 eV, which makes the least direct gap 0.80 eV, as in HSE06. The band gap in HSE06 is 0.77 eV, and without phonons nothing is absorbed between the two.", "The transition across r²SCAN+rVV10's least direct gap, at a point near k = (0.45, 0, 0), is allowed: its Kane energy 2|p|²/m is 3.41 eV, as a mean over polarisations (5.1 across c and 0.00 along c).", "Some polarisation reaches 1 per μm at 0.80 eV, and at 1.37 eV all of them do, a spread of 0.57 eV. By axis, it is first reached at 0.80 eV across c and 1.37 eV along c.", "Up to 8 eV, the mean ε₂, smoothed, has peaks of 17 at 1.5 eV, 3.6 at 2.9 eV and 5.8 at 6.8 eV.", "Light of 589 nm lies above the direct gap, so the index there is the real part of a complex one, which we haven't tested and which can change fast with the wavelength. The mean index rises by 0.1086 from 656 to 486 nm, for an Abbe number of 5.1, which doesn't count, since the crystal absorbs at or near those wavelengths.", "The mean indices, the absorption, its onsets and the efficiency are from n and k averaged over the three principal polarisations, whose permittivities are the eigenvalues of the complex tensor. The electronic permittivity is the mean of those eigenvalues in the static limit, and so needn't be the mean index squared. At 589 nm the three polarisations have indices of 1.07, 1.07 and 2.54, and coefficients 4πk/λ of 41, 41 and 10 per μm. Where the polarisations differ much, a real film or powder can be far from their mean, depending on its grains' size and orientation. Strong transitions at lower photon energies push at least one polarisation's ε₁ near or below zero there. Local fields and those transitions' lifetimes would move and weaken that resonance, so the values at this wavelength are only rough.", "Sunlight (AM1.5G) offers 56.5 mA/cm² above the band gap of 0.77 eV, of which a film 500 nm thick on a mirror, with no reflection at its front, absorbs 54.3. With only the radiative loss of a perfect absorber with that gap, a film's efficiency would be 24.4%.", "The onsets share the error of HSE06's gap. In our one test on a compound with trivalent Cu, Ag or Au, the mixed-valent AgO, HSE06's gap was a few tenths of an eV narrower than the measured one. But that measurement is probably of its wider, direct gap, so the test may show no error. HSE06 often overstates other metals' gaps between d levels.", "The remaining notes are on the crystal's structure and ground state.", "Only estimates put some other structures of this formula higher, so one may still be lower. They rest partly on a stored DFT result in the DFT code's r²SCAN, shifted by a fit to the scale of the DFT code's r²SCAN+rVV10, and partly on a structure that a learned potential relaxed, and DFT didn't.", "In our tests on compounds of Rh, Ir, Pd, Pt or Au with oxygen or a halogen, so narrow a gap in r²SCAN+rVV10 was typically 45 to 65% narrower than HSE06's, which may itself be too wide."]}, "run_times": {"this_property": ["HSE06 single point with band energies (10 atoms, 75 k-points, bands at 6 k-points): 60 s on 16 vCPUs (AMD EPYC).", "r²SCAN+rVV10 single point with independent-particle optics, 2 runs (10 atoms, 75 k-points): 56 s (1 k-point for the optics, 19 empty bands) and 9.5 min (68 empty bands) on 4 vCPUs (Intel Xeon).", "Together these used 58 vCPU-minutes."]}}